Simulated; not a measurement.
{"formula": "BaYAgSeS2", "space_group": "Cmcm", "property": "band gap", "method": {"name": "HSE06, without phonons or spin–orbit coupling, but for the values that name the coupling", "program": "dft", "known_error": "In our tests on 80 compounds of Cu or Ag, HSE06 missed the measured gap by 0.35 eV on average, and was usually too narrow."}, "notes": ["Coordinates of k are in the reciprocal axes of the conventional cell."], "structure": {"cell": {"a": 4.138, "b": 13.875, "c": 10.542}, "sites": [["Ag", "4c", 0, 0.4679, 0.25], ["Ba", "4c", 0, 0.7575, 0.25], ["Y", "4a", 0, 0, 0], ["Se", "4c", 0, 0.0836, 0.25], ["S", "8f", 0, 0.3688, 0.0524]], "relaxed_in": "r²SCAN+rVV10", "starting_structure": "a calculated one from the Open Quantum Materials Database"}, "values": {"band_gap_eV": 2.33, "gap_type": "indirect", "valence_top_at": "Γ", "conduction_bottom_at": "zone-boundary point k = (0, 1, 0)", "least_direct_gap_eV": 2.53, "least_direct_gap_at": "zone-boundary point k = (0, 1, 0)", "band_gap_with_spin_orbit_eV": 2.29}, "ground_state": {"method": "r²SCAN+rVV10", "program": "dft", "energy_above_hull_meV_per_atom": 40, "band_gap_eV": 1.8, "magnetic_order": "none"}, "notes_on_the_results": {"notes": ["The gap with spin–orbit coupling is HSE06's, less the 0.04 eV that the coupling takes from the gap in r²SCAN on this structure."]}, "run_times": {"this_property": ["HSE06 single point (12 atoms, 48 k-points): 21 s on 16 vCPUs (AMD EPYC).", "r²SCAN single point, 2 runs (12 atoms): 11 s (48 k-points) and 17 s (144 k-points) on 4 vCPUs (AMD EPYC).", "r²SCAN single point with band energies, 2 runs (12 atoms, 48 k-points): 14 s (bands at 8 k-points) and 21 s (bands at 52 k-points) on 4 vCPUs (AMD EPYC).", "r²SCAN+SOC single point with band energies (12 atoms, 48 k-points, with a search for the band edges over many further k-points): 18 s on 16 vCPUs (AMD EPYC).", "Together these used 15 vCPU-minutes.", "Of these, the runs added for a study of the band edges with spin–orbit coupling (methods run: r²SCAN, r²SCAN+SOC) used 9.0 vCPU-minutes.", "A calculation may also rest on runs that weren't added for it."]}}